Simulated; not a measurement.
{"formula": "LiGaW2O8", "space_group": "P2/c", "property": "infrared spectrum", "method": {"name": "r²SCAN, from the harmonic vibrations at Γ and the Born charges", "program": "dft", "known_error": "In our tests of r²SCAN on 200 measured infrared and Raman lines of 41 crystals, half of the frequencies were within 1.6% and nine in ten within 7%, soft ones worst, but no intensity was compared with a measurement."}, "notes": ["By symmetry, the optical modes are 17Ag + 19Bg, seen in Raman spectra alone; and 16Au + 17Bu, seen in infrared spectra alone.", "Only a few kinds of bond are examined in naming a mode's motion, so it may also stretch others.", "The lines are at their harmonic, transverse frequencies. Stability away from Γ wasn't calculated. Intensities are areas, averaged over directions and for a mole of the formula as it's written. A relative one has the largest as 100, and is null where symmetry forbids the line. Brackets give the direction of the field that is absorbed. Only the main shares of the kinetic energy are given.", "The values leave out spin–orbit coupling.", "The remaining notes are on the crystal's structure and ground state.", "A real form can lie above another if it is made at high pressure or temperature. DFT can also misrank two forms, as r²SCAN puts rutile above anatase, and hcp Co above bcc.", "In a wide-gap oxide of Ti, V, Nb, Ta, Mo or W, the gap in r²SCAN is typically 0 to 15% below the measured edge of absorption, by our tests."], "caution": "Some of these results are doubtful; see the notes after them.", "structure": {"cell": {"a": 9.3, "b": 5.665, "c": 4.884, "beta": 90.41}, "sites": [["Li", "2e", 0, 0.16, 0.25], ["Ga", "2f", 0.5, 0.1681, 0.25], ["W", "4g", 0.2498, 0.316, 0.7429], ["O", "4g", 0.1278, 0.1203, 0.6007], ["O", "4g", 0.1524, 0.4005, 0.0589], ["O", "4g", 0.3698, 0.3799, 0.426], ["O", "4g", 0.3861, 0.1186, 0.9105]], "relaxed_in": "r²SCAN", "starting_structure": "a calculated one from the Materials Project"}, "values": {"infrared_active_lines": 33, "strongest_line_cm-1": 260, "its_intensity_km_per_mol": 1428, "total_intensity_km_per_mol": 11589, "highest_polar_longitudinal_frequency_cm-1": 989, "lines": [{"frequency_cm-1": 68, "symmetry": "Bg", "relative_intensity": null, "raman_active": true, "kinetic_energy": "W 74%, O 24%"}, {"frequency_cm-1": 81, "symmetry": "Ag", "relative_intensity": null, "raman_active": true, "kinetic_energy": "W 80%, O 16%"}, {"frequency_cm-1": 89, "symmetry": "Au (∥ b)", "relative_intensity": 2, "raman_active": false, "kinetic_energy": "W 77%"}, {"frequency_cm-1": 104, "symmetry": "Bg", "relative_intensity": null, "raman_active": true, "kinetic_energy": "W 81%"}, {"frequency_cm-1": 133, "symmetry": "Ag", "relative_intensity": null, "raman_active": true, "kinetic_energy": "W 75%, O 16%"}, {"frequency_cm-1": 144, "symmetry": "Bu (⊥ b)", "relative_intensity": 0, "raman_active": false, "kinetic_energy": "W 67%, O 18%"}, {"frequency_cm-1": 151, "symmetry": "Ag", "relative_intensity": null, "raman_active": true, "kinetic_energy": "W 78%"}, {"frequency_cm-1": 170, "symmetry": "Au (∥ b)", "relative_intensity": 3, "raman_active": false, "kinetic_energy": "O 43%, Ga 36%, W 16%"}, {"frequency_cm-1": 178, "symmetry": "Bg", "relative_intensity": null, "raman_active": true, "kinetic_energy": "W 61%, Ga 26%"}, {"frequency_cm-1": 189, "symmetry": "Bu (⊥ b)", "relative_intensity": 6, "raman_active": false, "kinetic_energy": "O 61%, Ga 29%"}, {"frequency_cm-1": 200, "symmetry": "Bg", "relative_intensity": null, "raman_active": true, "kinetic_energy": "Ga 65%, O 30%"}, {"frequency_cm-1": 201, "symmetry": "Ag", "relative_intensity": null, "raman_active": true, "kinetic_energy": "Ga 48%, O 43%"}, {"frequency_cm-1": 203, "symmetry": "Au (∥ b)", "relative_intensity": 4, "raman_active": false, "kinetic_energy": "W 78%, O 17%"}, {"frequency_cm-1": 208, "symmetry": "Bu (⊥ b)", "relative_intensity": 8, "raman_active": false, "kinetic_energy": "O 36%, W 34%, Ga 27%"}, {"frequency_cm-1": 222, "symmetry": "Bg", "relative_intensity": null, "raman_active": true, "kinetic_energy": "O 59%, Ga 30%"}, {"frequency_cm-1": 225, "symmetry": "Ag", "relative_intensity": null, "raman_active": true, "kinetic_energy": "O 72%"}, {"frequency_cm-1": 233, "symmetry": "Bu (⊥ b)", "relative_intensity": 28, "raman_active": false, "kinetic_energy": "O 52%, Li 24%"}, {"frequency_cm-1": 241, "symmetry": "Au (∥ b)", "relative_intensity": 28, "raman_active": false, "kinetic_energy": "Li 71%"}, {"frequency_cm-1": 242, "symmetry": "Bg", "relative_intensity": null, "raman_active": true, "kinetic_energy": "O 39%, W 28%, Ga 28%"}, {"frequency_cm-1": 247, "symmetry": "Bu (⊥ b)", "relative_intensity": 36, "raman_active": false, "kinetic_energy": "O 45%, Ga 28%, Li 25%"}, {"frequency_cm-1": 260, "symmetry": "Bu (⊥ b)", "relative_intensity": 100, "raman_active": false, "kinetic_energy": "O 76%"}, {"frequency_cm-1": 265, "symmetry": "Bg", "relative_intensity": null, "raman_active": true, "kinetic_energy": "Li 87%"}, {"frequency_cm-1": 266, "symmetry": "Au (∥ b)", "relative_intensity": 20, "raman_active": false, "kinetic_energy": "O 61%, W 18%"}, {"frequency_cm-1": 269, "symmetry": "Ag", "relative_intensity": null, "raman_active": true, "kinetic_energy": "Li 92%"}, {"frequency_cm-1": 270, "symmetry": "Bu (⊥ b)", "relative_intensity": 20, "raman_active": false, "kinetic_energy": "O 76%"}, {"frequency_cm-1": 274, "symmetry": "Ag", "relative_intensity": null, "raman_active": true, "kinetic_energy": "O 78%"}, {"frequency_cm-1": 285, "symmetry": "Au (∥ b)", "relative_intensity": 3, "raman_active": false, "kinetic_energy": "O 92%"}, {"frequency_cm-1": 289, "symmetry": "Bu (⊥ b)", "relative_intensity": 19, "raman_active": false, "kinetic_energy": "Li 41%, O 39%, Ga 19%"}, {"frequency_cm-1": 290, "symmetry": "Bg", "relative_intensity": null, "raman_active": true, "kinetic_energy": "O 94%"}, {"frequency_cm-1": 297, "symmetry": "Ag", "relative_intensity": null, "raman_active": true, "kinetic_energy": "O 96%"}, {"frequency_cm-1": 322, "symmetry": "Bg", "relative_intensity": null, "raman_active": true, "kinetic_energy": "O 77%, Li 21%"}, {"frequency_cm-1": 325, "symmetry": "Bu (⊥ b)", "relative_intensity": 29, "raman_active": false, "kinetic_energy": "Li 61%, O 34%"}, {"frequency_cm-1": 326, "symmetry": "Au (∥ b)", "relative_intensity": 3, "raman_active": false, "kinetic_energy": "O 96%"}, {"frequency_cm-1": 326, "symmetry": "Ag", "relative_intensity": null, "raman_active": true, "kinetic_energy": "O 98%"}, {"frequency_cm-1": 328, "symmetry": "Bg", "relative_intensity": null, "raman_active": true, "kinetic_energy": "O 80%"}, {"frequency_cm-1": 332, "symmetry": "Au (∥ b)", "relative_intensity": 61, "raman_active": false, "kinetic_energy": "O 79%"}, {"frequency_cm-1": 352, "symmetry": "Bg", "relative_intensity": null, "raman_active": true, "kinetic_energy": "Li 67%, O 32%"}, {"frequency_cm-1": 366, "symmetry": "Bu (⊥ b)", "relative_intensity": 8, "raman_active": false, "kinetic_energy": "O 86%"}, {"frequency_cm-1": 370, "symmetry": "Bg", "relative_intensity": null, "raman_active": true, "kinetic_energy": "O 72%, Ga 17%"}, {"frequency_cm-1": 374, "symmetry": "Ag", "relative_intensity": null, "raman_active": true, "kinetic_energy": "O 98%"}, {"frequency_cm-1": 399, "symmetry": "Au (∥ b)", "relative_intensity": 1, "raman_active": false, "kinetic_energy": "O 95%"}, {"frequency_cm-1": 428, "symmetry": "Ag", "relative_intensity": null, "raman_active": true, "kinetic_energy": "O 100%"}, {"frequency_cm-1": 432, "symmetry": "Bu (⊥ b)", "relative_intensity": 4, "raman_active": false, "kinetic_energy": "O 72%"}, {"frequency_cm-1": 447, "symmetry": "Bg", "relative_intensity": null, "raman_active": true, "kinetic_energy": "O 89%"}, {"frequency_cm-1": 459, "symmetry": "Au (∥ b)", "relative_intensity": 22, "raman_active": false, "kinetic_energy": "O 98%"}, {"frequency_cm-1": 463, "symmetry": "Ag", "relative_intensity": null, "raman_active": true, "kinetic_energy": "O 94%"}, {"frequency_cm-1": 477, "symmetry": "Bg", "relative_intensity": null, "raman_active": true, "kinetic_energy": "O 96%"}, {"frequency_cm-1": 479, "symmetry": "Bu (⊥ b)", "relative_intensity": 8, "raman_active": false, "kinetic_energy": "O 96%"}, {"frequency_cm-1": 494, "symmetry": "Bg", "relative_intensity": null, "raman_active": true, "kinetic_energy": "O 99%"}, {"frequency_cm-1": 510, "symmetry": "Au (∥ b)", "relative_intensity": 11, "raman_active": false, "kinetic_energy": "O 98%"}, {"frequency_cm-1": 524, "symmetry": "Bu (⊥ b)", "relative_intensity": 66, "raman_active": false, "kinetic_energy": "O 93%", "motion": "stretches W–O"}, {"frequency_cm-1": 527, "symmetry": "Au (∥ b)", "relative_intensity": 12, "raman_active": false, "kinetic_energy": "O 97%"}, {"frequency_cm-1": 545, "symmetry": "Ag", "relative_intensity": null, "raman_active": true, "kinetic_energy": "O 97%", "motion": "stretches W–O"}, {"frequency_cm-1": 579, "symmetry": "Bu (⊥ b)", "relative_intensity": 99, "raman_active": false, "kinetic_energy": "O 96%", "motion": "stretches W–O"}, {"frequency_cm-1": 590, "symmetry": "Au (∥ b)", "relative_intensity": 42, "raman_active": false, "kinetic_energy": "O 97%", "motion": "stretches W–O"}, {"frequency_cm-1": 635, "symmetry": "Ag", "relative_intensity": null, "raman_active": true, "kinetic_energy": "O 94%", "motion": "stretches W–O"}, {"frequency_cm-1": 668, "symmetry": "Bg", "relative_intensity": null, "raman_active": true, "kinetic_energy": "O 97%", "motion": "stretches W–O"}, {"frequency_cm-1": 677, "symmetry": "Bu (⊥ b)", "relative_intensity": 45, "raman_active": false, "kinetic_energy": "O 90%", "motion": "stretches W–O"}, {"frequency_cm-1": 681, "symmetry": "Bg", "relative_intensity": null, "raman_active": true, "kinetic_energy": "O 98%", "motion": "stretches W–O"}, {"frequency_cm-1": 715, "symmetry": "Au (∥ b)", "relative_intensity": 6, "raman_active": false, "kinetic_energy": "O 98%", "motion": "stretches W–O"}, {"frequency_cm-1": 720, "symmetry": "Ag", "relative_intensity": null, "raman_active": true, "kinetic_energy": "O 95%", "motion": "stretches W–O"}, {"frequency_cm-1": 747, "symmetry": "Bu (⊥ b)", "relative_intensity": 56, "raman_active": false, "kinetic_energy": "O 92%", "motion": "stretches W–O"}, {"frequency_cm-1": 796, "symmetry": "Au (∥ b)", "relative_intensity": 12, "raman_active": false, "kinetic_energy": "O 95%", "motion": "stretches W–O"}, {"frequency_cm-1": 810, "symmetry": "Bg", "relative_intensity": null, "raman_active": true, "kinetic_energy": "O 94%", "motion": "stretches W–O"}, {"frequency_cm-1": 847, "symmetry": "Ag", "relative_intensity": null, "raman_active": true, "kinetic_energy": "O 95%", "motion": "stretches W–O"}, {"frequency_cm-1": 939, "symmetry": "Au (∥ b)", "relative_intensity": 28, "raman_active": false, "kinetic_energy": "O 95%", "motion": "stretches W–O"}, {"frequency_cm-1": 950, "symmetry": "Bg", "relative_intensity": null, "raman_active": true, "kinetic_energy": "O 95%", "motion": "stretches W–O"}, {"frequency_cm-1": 955, "symmetry": "Bu (⊥ b)", "relative_intensity": 26, "raman_active": false, "kinetic_energy": "O 93%", "motion": "stretches W–O"}, {"frequency_cm-1": 997, "symmetry": "Ag", "relative_intensity": null, "raman_active": true, "kinetic_energy": "O 92%", "motion": "stretches W–O"}]}, "ground_state": {"method": "r²SCAN", "program": "dft", "energy_above_hull_meV_per_atom": 7, "magnetic_order": "none"}, "notes_on_the_results": {"notes": ["The second strongest line, at 579 cm⁻¹, is 99% as strong as the strongest, so a small error could make them change places.", "The Born charges, as means over directions and each element's atoms, are 1.53 for Li, 3.73 for Ga, 5.85 for W and −2.12 for O. A line's dipole needn't follow from the mean Born charges, since their principal values run from 1.22 to 2.04 for Li, from 4.18 to 7.46 for W and from −4.19 to −0.89 for O.", "The remaining notes are on the crystal's structure and ground state.", "The crystal lies 7 meV per atom above another structure of this formula, one built by analogy with a form of LiInW₂O₈, in space group C2/c."]}, "run_times": {"this_property": ["r²SCAN DFPT Γ-point phonons, permittivity and Born charges with their ground state (24 atoms, 36 k-points, further k-points of its own for the field's response): 53 s on 16 vCPUs (AMD EPYC)."]}}